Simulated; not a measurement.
{"formula": "TlGaCl5", "space_group": "P-1", "property": "electric field gradients and quadrupole couplings", "method": {"name": "r²SCAN+rVV10", "program": "dft", "known_error": "In our tests on 74 crystals, 83 quadrupole couplings of various elements lay typically 10% from the measured ones, and within 25% four times in five, though small ones can be far off."}, "notes": ["The gradients are for atoms at rest. Vzz is the tensor's principal value of largest size. A coupling is the size of eQVzz/h, for the isotope's tabulated quadrupole moment Q (Stone, IAEA, INDC(NDS)-0833, 2021). A site's number counts its element's sites in the structure's order.", "Spin–orbit coupling is left out, which can move the gradients at and beside Tl. In our tests it moved some heavy elements' by next to nothing, and Bi's in Bi₂Se₃ by over half.", "We haven't compared a gradient at Tl1 and Tl2 with measurement, so the known error doesn't cover it.", "The remaining notes are on the crystal's structure and ground state.", "The gap of a halide in r²SCAN+rVV10 is typically 25 to 35% too narrow, by our tests."], "caution": "Some of these results are doubtful; see the notes after them.", "structure": {"cell": {"a": 6.755, "b": 7.363, "c": 9.042, "alpha": 97.75, "beta": 103.34, "gamma": 106.09}, "sites": [["Tl", "1a", 0, 0, 0], ["Tl", "1g", 0, 0.5, 0.5], ["Ga", "2i", 0.5027, 0.1786, 0.7673], ["Cl", "2i", 0.0921, 0.2082, 0.2445], ["Cl", "2i", 0.1392, 0.7247, 0.1584], ["Cl", "2i", 0.3898, 0.8849, 0.6364], ["Cl", "2i", 0.4132, 0.2133, 0.9876], ["Cl", "2i", 0.4108, 0.3842, 0.6403]], "relaxed_in": "r²SCAN+rVV10", "starting_structure": "a calculated one from the Alexandria database"}, "values": {"sites": {"Tl1": {"Vzz_1e21_V_per_m2": -53.1, "asymmetry": 0.09}, "Tl2": {"Vzz_1e21_V_per_m2": 8.95, "asymmetry": 0.2}, "Ga": {"Vzz_1e21_V_per_m2": -3.71, "asymmetry": 0.84, "isotope": "69Ga", "quadrupole_coupling_size_MHz": 15.3, "highest_NQR_line_MHz": 8.51}, "Cl1": {"Vzz_1e21_V_per_m2": 29.9, "asymmetry": 0.03, "Vzz_axis": "towards a neighbouring Tl", "isotope": "35Cl", "quadrupole_coupling_size_MHz": 59.1, "highest_NQR_line_MHz": 29.5}, "Cl2": {"Vzz_1e21_V_per_m2": 14.1, "asymmetry": 0.78, "Vzz_axis": "towards a neighbouring Ga", "isotope": "35Cl", "quadrupole_coupling_size_MHz": 27.9, "highest_NQR_line_MHz": 15.3}, "Cl3": {"Vzz_1e21_V_per_m2": 20.2, "asymmetry": 0.05, "Vzz_axis": "towards a neighbouring Ga", "isotope": "35Cl", "quadrupole_coupling_size_MHz": 39.9, "highest_NQR_line_MHz": 19.9}, "Cl4": {"Vzz_1e21_V_per_m2": 15.7, "asymmetry": 0.56, "Vzz_axis": "towards a neighbouring Ga", "isotope": "35Cl", "quadrupole_coupling_size_MHz": 31.0, "highest_NQR_line_MHz": 16.3}, "Cl5": {"Vzz_1e21_V_per_m2": 18.7, "asymmetry": 0.17, "Vzz_axis": "towards a neighbouring Ga", "isotope": "35Cl", "quadrupole_coupling_size_MHz": 37.0, "highest_NQR_line_MHz": 18.6}}}, "ground_state": {"method": "r²SCAN+rVV10", "program": "dft", "energy_above_hull_meV_per_atom": 30, "magnetic_order": "none"}, "notes_on_the_results": {"notes": ["By Löwdin's projections, Cl1's p orbital along the axis of Vzz holds 1.46 electrons, and the two across it 1.93 each on average; Cl3's p orbital along the axis of Vzz holds 1.58 electrons, and the two across it 1.91 each on average; Cl5's p orbital along the axis of Vzz holds 1.59 electrons, and the two across it 1.90 each on average. These counts move charge from anions to cations, so they compare only between sites with like neighbours, and to about 0.03 electron. In our tests such counts followed large changes of a gradient, but not always those of about 10%.", "Where the asymmetry is near 1, Vzz's sign and axis say little.", "The remaining notes are on the crystal's structure and ground state.", "The crystal's relaxation moved far from the starting structure."]}, "run_times": {"this_property": ["r²SCAN+rVV10 single point with electric field gradients (14 atoms, 120 k-points): 17 s on 16 vCPUs (Intel Xeon).", "r²SCAN+rVV10 single point (14 atoms, 120 k-points): 21 s on 16 vCPUs (Intel Xeon).", "Together these used 10 vCPU-minutes."]}}